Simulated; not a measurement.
{"formula": "CaFe4(PO4)4", "space_group": "P-1", "property": "effective masses", "method": {"name": "r²SCAN+U without spin–orbit coupling or phonons, as the bare bands' conductivity masses, averaged over each edge's carriers at 300 K", "program": "The DFT code and BoltzTraP2 26.3.1"}, "notes": ["A carrier's mass is the harmonic mean over directions.", "The distance to the next band is the least at one k-point, among the states within 0.1 eV of the edge.", "The moments are held in their order, which a real crystal may have lost at 300 K. Another order, even of nearly the same energy, can halve or double a heavy mass.", "Values are capped at 50 mₑ. A heavier mass is only rough, and the interpolation's noise can make it far too light.", "These masses can depend strongly on the U, and with the same U two codes differed by a quarter in one of our tests. Real carriers in such a crystal may hop as small polarons, which are left out.", "The remaining notes are on the crystal's structure and ground state.", "In our tests on oxides, the gap in r²SCAN with a U missed measured ones by 0.5 eV on average, and was about as often too wide as too narrow.", "r²SCAN+U can choose the wrong magnetic order, or give one to a crystal that really has none."], "caution": "Some of these results are doubtful; see the notes after them.", "values": {"electron_mass_mₑ": 44, "electron_masses_by_direction_mₑ": {"at 6° from a": 18, "at 9° from b": "over 50", "normal to the ab plane": "over 50"}, "electron_density_of_states_mass_mₑ": 17, "effective_density_of_conduction_states_at_300_K_per_cm3": 1.7e+21, "distance_to_the_next_conduction_band_of_its_spin_eV": 0.0, "hole_mass_mₑ": "over 50", "hole_masses_by_direction_mₑ": {"at 9° from [1−10]": "over 50", "at 12° from [110]": "over 50", "normal to the ab plane": "over 50"}, "hole_density_of_states_mass_mₑ": 17, "effective_density_of_valence_states_at_300_K_per_cm3": 1.8e+21, "distance_to_the_next_valence_band_of_its_spin_eV": 0.03}, "structure": {"cell": {"a": 5.398, "b": 7.743, "c": 8.493, "alpha": 81.75, "beta": 88.9, "gamma": 74.87}, "sites": [["Ca", "1a", 0, 0, 0], ["Fe", "2i", 0.1346, 0.2783, 0.4708], ["Fe", "2i", 0.4293, 0.3232, 0.9602], ["P", "2i", 0.1369, 0.6473, 0.201], ["P", "2i", 0.295, 0.8596, 0.6846], ["O", "2i", 0.0643, 0.5711, 0.3702], ["O", "2i", 0.0835, 0.757, 0.6845], ["O", "2i", 0.1101, 0.275, 0.9029], ["O", "2i", 0.1873, 0.0559, 0.6081], ["O", "2i", 0.2677, 0.8012, 0.198], ["O", "2i", 0.3292, 0.5018, 0.1247], ["O", "2i", 0.3574, 0.8613, 0.8602], ["O", "2i", 0.4753, 0.2392, 0.4044]], "relaxed_in": "r²SCAN+U (U = 2.5 eV on Fe)", "starting_structure": "a calculated one from the Materials Project"}, "ground_state": {"method": "r²SCAN+U", "program": "dft", "energy_above_hull_meV_per_atom": 71, "magnetic_order": "antiferromagnetic"}, "notes_on_the_results": {"notes": ["Electrons: 17.8 mₑ at 6° from a, 89 at 9° from b and 2300 normal to the ab plane, with a harmonic mean of 44.3. Their density-of-states mass, with all bands and valleys, is 16.7 mₑ. At the edge's own wavevector, the next band of its spin lies 0.01 eV higher. Among the states within 0.1 eV of the edge, that vertical distance falls to zero.", "Holes: 65 mₑ at 9° from [1−10], 280 at 12° from [110] and over 100000 normal to the ab plane, with a harmonic mean of 160. Their density-of-states mass, with all bands and valleys, is 17.2 mₑ. At the edge's own wavevector, the next band of its spin lies 0.08 eV lower. Among the states within 0.1 eV of the edge, that vertical distance falls to about 0.03 eV.", "The magnetic cell is twice as large as the crystal's primitive cell. That folds the bands, so the next band can be the same one, brought from another wavevector.", "The remaining notes are on the crystal's structure and ground state.", "The crystal's relaxation began in space group P1 with 25 atoms in the primitive cell, and ended within 0.03 Å of the higher symmetry of space group P-1."], "on_the_method": {"known_error": "We have no test on magnets or on bands as narrow as its electrons' and holes', whose masses depend strongly on the functional and the U, and whose real carriers often hop as small polarons."}}, "run_times": {"this_property": ["r²SCAN+U single point with band energies, 5 runs (50 atoms, 56 k-points, spin-polarised): from 1.8 min (bands at 1 k-point) to 11 min (bands at 320 k-points) on 16 vCPUs (Intel Xeon), summing to 27 min.", "BoltzTraP2, band interpolation and Boltzmann transport (50 atoms, 16 bands, 50 irreducible k-points): 5 s on 4 vCPUs (AMD EPYC).", "Together these used 7.2 vCPU-hours."]}}